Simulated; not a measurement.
{"formula": "TiTaCo2Ir2Zn2", "space_group": "P-4m2", "property": "a calculation that gave no result", "of": {"calculation": "magnetocrystalline anisotropy", "settings": {"functional": "r2SCAN", "self-consistent": false}}, "method": {"name": "magnetocrystalline anisotropy, for the crystal as relaxed in r²SCAN", "program": "dft"}, "notes": ["The remaining notes are on the crystal's structure and ground state.", "r²SCAN puts the magnetic metals Cr, Fe and Co too low in energy beside many of their compounds, so one that has been made can seem unstable, most of all where that element is among its competing phases.", "r²SCAN can give a metal moments that are too large, or that the real one lacks, and can choose the wrong order."], "structure": {"cell": {"a": 4.266, "c": 6.027}, "sites": [["Ti", "1a", 0, 0, 0], ["Ta", "1c", 0.5, 0.5, 0.5], ["Co", "2g", 0, 0.5, 0.2464], ["Ir", "2g", 0, 0.5, 0.752], ["Zn", "1b", 0.5, 0.5, 0], ["Zn", "1d", 0, 0, 0.5]], "relaxed_in": "r²SCAN", "starting_structure": "a calculated one from the Open Quantum Materials Database"}, "ground_state": {"method": "r²SCAN", "program": "dft", "energy_above_hull_meV_per_atom": 2, "magnetic_order": "antiferromagnetic"}, "notes_on_the_results": {"notes": ["The anisotropy is not settled, since the spins' response to spin–orbit coupling comes out unstable. An unstable response may be the method's fault, or the calculated collinear order may be no minimum."]}, "run_times": {"this_calculation": ["r²SCAN single point with force-theorem magnetic anisotropy, stopped by an error, 3 runs (16 atoms, 216 k-points, spin-polarised): 2.4 to 5.3 min each on 16 vCPUs (AMD EPYC), summing to 10 min."]}}